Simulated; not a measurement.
{"property": "core-level binding energies and their shifts (XPS)", "surface": "hydroxylated monoclinic HfO₂(001), with 7.6 bridging OH per nm²", "species": "RuO4 (ruthenium tetroxide), adsorbed whole. 1 of its O is bonded to 1 Hf of the surface. It accepts 1 hydrogen bond.", "structure_from": "r²SCAN+rVV10 in our DFT code relaxed it, after a search with a learned potential. It's the lowest structure found in which the adsorbate stays whole, and its reactions, which may lead lower, weren't searched for. In that functional it lies at -0.76 eV from the clean slab and the free adsorbate.", "series": ["Core levels after adsorption of compounds of Ru on hydroxylated monoclinic HfO₂(001), with 7.6 bridging OH per nm², changing the ligands", "Core levels after adsorption of RuO4 on hydroxylated HfO₂, changing its form and face", "Core levels after adsorption of RuO4 on monoclinic HfO₂(001), changing how the surface is ended"], "slab": "The slab was cut from the bulk crystal, with 4 trilayers, of which the lowest is held. Water was split on it, at places that were sought with the learned potential PET-MAD and ranked in r²SCAN+rVV10. Its back has the same ending, which is held too. Here its cell has 16 H, 76 O, 32 Hf and Ru in all, on 1.06 nm², which makes 0.95 of the added species per nm².", "definition": "A binding energy is the energy that takes one electron out of that atom's core shell, with the other electrons relaxed and the nuclei held, as in the main line of an X-ray photoelectron spectrum (XPS). It counts from the clean face's vacuum level, with the substrate's own lines held where they are on the clean face, as spectra are aligned in practice. A measured spectrum counts from the sample's Fermi level, and so lies several eV lower, so it's the distances between the lines here, the substrate's included, that compare with one. A shift is this line less the other, so that a positive one is a higher binding energy. Its initial-state part is the change in the depth of the shell's Kohn–Sham level without a hole, and its final-state part is the rest, which is negative where the hole is better screened. Satellites, multiplets and vibrations are left out.", "method": "Plane-wave PAW DFT in VASP 6.6.1, in r²SCAN, HSE06 and PBEsol, all on that one structure, with a cutoff of 450 eV, real-space projectors, Gaussian smearing of 0.05 eV, the Γ point, and the Coulomb kernel cut off across the vacuum. The PAW files are H, O, Hf_sv_GW and Ru. Each energy is the difference of two self-consistent total energies, with and without the hole (ΔSCF). The hole is spherical and has no spin, and the rest of the core is frozen. The runs have no spin. The electron leaves the slab. Our own classical correction turns the thin slab, with a hole in every cell, into a thick solid with one hole. It treats the hole as a charge in a layered dielectric (after Komsa and Pasquarello, Phys. Rev. Lett. 110, 095505, 2013), whose permittivity is the slab's own answer to a field in r²SCAN. With a hole the bands' fillings are held, with few or no empty bands, so VASP's warnings of too few bands and of their order are expected. The energy is minimised until a step gains under 3 meV, or for at most 16 steps (twice, if those still gain over 30), in PBEsol from the ground state's orbitals, and then in each other functional from the last one's. That aims at the state which grows out of the ground state, though where the hole pulls an empty level down, electrons can drift into it. Charges are Bader's, from critic2, and count the hole's own. They're only a rough guide to a shift, since a hole makes its atom's basin swell, and the border between two atoms of one element moves easily. So a species' gain of Bader electrons overstates what the hole draws from the slab, most of all where its atom is bonded to the surface. A bond here is a distance within about 0.4 Å of the sum of two covalent radii.", "scale": "The calculation gives only differences, so each functional is made to match one measured line of each element, which no shift depends on: Ru 3d5/2 at 280 eV from the Fermi level in ruthenium (as given by the X-Ray Data Booklet), with HSE06 made to match r²SCAN on RuCp2 gas instead; O 1s at 539.9 eV in H2O gas (as given by Ozaki et al., 2016); Hf 4f7/2 at 14.2 eV from the Fermi level in hafnium (as given by the X-Ray Data Booklet), with HSE06 made to match r²SCAN on HfCl4 gas instead. ", "known_errors": "Our lab check was on OH, water and small molecules on oxides, half of them on TiO₂. r²SCAN missed 14 measured shifts between two lines of one element in one sample by 0.30 eV on average, or 11% of their mean size (HSE06 by 0.31 eV and PBEsol by 0.29 eV), and by 1.1 at most, and had the right sign in 14 of the 14 of 0.2 eV or more. It missed 4 distances between lines of unlike elements by 0.34 eV on average, or 0.16% (HSE06 by 0.26 eV and PBEsol by 0.53 eV), and by 0.5 at most. That met our own marks. It had no case like this one, with such a species on this sort of substrate, so these values' errors may be larger. A transition metal's own line in a compound is less sure: r²SCAN missed 6 measured shifts of Ti, Cr, Fe and Co between gases by 0.45 eV on average, or 18% (HSE06 by 0.30 eV). The scale of Ru and Hf is set in a metallic crystal, and carries over to other materials less well. On such scales r²SCAN's binding energies of gases were off from measurements by -0.1 to +0.1 eV for Sn, -1.2 to -0.3 eV for Ti, -1.1 to -0.3 eV for Cr, +0.3 to +0.4 eV for Fe and +0.2 to +0.9 eV for Co (at most 0.3%), and no other element was tested. A distance between such a line and another element's has that error too, and shifts between like compounds should be surer. On the molecules by which we chose the PAW files, r²SCAN's shifts differed on average from those of all-electron PySCF, whose whole core relaxes, by 0.34 eV for Ru (5%; 3 molecules; 0.07 eV in the final-state part alone), 0.03 eV for O (2%; 8 molecules; 0.05 eV in the final-state part alone) and 0.04 eV for Hf (2%; 3 molecules; 0.25 eV in the final-state part alone). In tests on a few insulators and semiconductors, a line moved by 0.03 eV on average and 0.16 at most with the holes twice as far apart, at the same coverage (21 holes, in PBEsol); by 0.03 eV on average and 0.10 at most with a thicker slab (9 holes, in PBEsol); by 0.01 eV on average and 0.08 at most with a finer k-mesh (15 holes, in PBEsol); by 0.03 eV on average and 0.13 at most with a cutoff of 600 eV and exact projectors (9 holes, in r²SCAN). Between our thin slabs of one compound, the distance of the substrate's own lines from each other varies by up to about 0.4 eV (0.7 in SrTiO₃). No shift of a surface species from a free molecule was checked against measurements, and such a one also has the error of the face's vacuum level. The lines are for this coverage, and include the field of the species in the other cells. In three PBEsol tests outside metals, a quarter of the coverage moved a line by 0.14 to 0.37 eV, or 14 to 27% of the species' change to the vacuum level. A line also depends on its structure: bonds 0.02 Å shorter moved one molecule's Hf 4f by 0.22 eV.", "substrate": {"about": "Its own lines are of a hole on one atom near the clean slab's middle, which is only 5 Å under its outermost atoms, moved by their initial-state shifts to the mean of that element's atoms there.", "binding_energy_eV": {"Hf 4f7/2": {"r²SCAN": 21.39, "HSE06": 21.39, "PBEsol": 21.0}, "O 1s": {"r²SCAN": 535.3, "HSE06": 535.31, "PBEsol": 535.4}}, "standard_deviation_of_those_atoms'_levels_in_r²SCAN_eV": {"Hf": 0.03, "O": 0.16}, "electronic_permittivity_in_the_slab's_middle_in_r²SCAN": 4.3, "change_of_the_vacuum_level_from_the_clean_face's_in_r²SCAN_eV": -0.06}, "lines": [{"line": "Ru 3d5/2", "atom": "Ru1", "which_is": "Ru in RuO4, bonded to 4 O", "atoms_like_it_with_itself": 1, "bond_lengths_ang": {"O": [1.68, 1.68, 1.69, 1.72]}, "height_over_the_clean_face's_outermost_heavy_atom_ang": 2.2, "binding_energy_eV": {"r²SCAN": null, "HSE06": null, "PBEsol": null}}, {"line": "O 1s", "atom": "O2", "which_is": "O in RuO4, bonded to Ru, and to Hf of the surface", "atoms_like_it_with_itself": 1, "bond_lengths_ang": {"Ru": [1.72], "surface Hf": [2.38]}, "height_over_the_clean_face's_outermost_heavy_atom_ang": 1.1, "rerun": "So r²SCAN and HSE06 were run again from r²SCAN's own ground state, which stops sooner, with less of that transfer, and those are the values here. Where a transfer is real, the first value may be the better one. PBEsol's correction for the images takes the new dipole too. At first r²SCAN gave 536.60 eV.", "doubt": "Its energy was slow to settle, probably as electrons drifted into a level that the hole pulls down. So every functional's value may include some or all of that transfer, and a measured line may be split, or lie higher. ", "binding_energy_eV": {"r²SCAN": 537.05, "HSE06": 537.19, "PBEsol": 537.04}, "shifts": [{"from": "the substrate's own line", "eV": {"r²SCAN": 1.75, "HSE06": 1.88, "PBEsol": 1.63}, "initial-state_part_in_r²SCAN_eV": 2.63, "final-state_part_in_r²SCAN_eV": -0.88}, {"from": "free RuO4's O bonded to Ru", "eV": {"r²SCAN": -2.26, "HSE06": -2.19, "PBEsol": -2.37}, "initial-state_part_in_r²SCAN_eV": -0.19, "final-state_part_in_r²SCAN_eV": -2.07}], "in_r²SCAN": {"bader_charge_without_and_with_the_hole_e": [-0.7, -0.52], "species'_gain_of_bader_electrons_with_the_hole": 0.52, "correction_for_the_hole's_images_already_included_eV": 3.21}}, {"line": "O 1s", "atom": "O3", "which_is": "O in RuO4, bonded to Ru", "atoms_like_it_with_itself": 3, "bond_lengths_ang": {"Ru": [1.68]}, "height_over_the_clean_face's_outermost_heavy_atom_ang": 3.7, "rerun": "So r²SCAN and HSE06 were run again from r²SCAN's own ground state, which stops sooner, with less of that transfer, and those are the values here. Where a transfer is real, the first value may be the better one. PBEsol's correction for the images takes the new dipole too. At first r²SCAN gave 536.57 eV.", "doubt": "Its energy was slow to settle, probably as electrons drifted into a level that the hole pulls down. So every functional's value may include some or all of that transfer, and a measured line may be split, or lie higher. ", "binding_energy_eV": {"r²SCAN": 537.04, "HSE06": 537.29, "PBEsol": 537.0}, "shifts": [{"from": "the substrate's own line", "eV": {"r²SCAN": 1.74, "HSE06": 1.98, "PBEsol": 1.6}, "initial-state_part_in_r²SCAN_eV": 2.97, "final-state_part_in_r²SCAN_eV": -1.23}, {"from": "free RuO4's O bonded to Ru", "eV": {"r²SCAN": -2.28, "HSE06": -2.09, "PBEsol": -2.42}, "initial-state_part_in_r²SCAN_eV": 0.14, "final-state_part_in_r²SCAN_eV": -2.42}], "in_r²SCAN": {"bader_charge_without_and_with_the_hole_e": [-0.52, -0.36], "species'_gain_of_bader_electrons_with_the_hole": 0.61, "range_of_the_like_atoms'_initial-state_shifts_from_this_one_eV": [-0.15, 0.05], "correction_for_the_hole's_images_already_included_eV": 3.19}}, {"line": "Hf 4f7/2", "atom": "Hf4", "which_is": "surface Hf bonded to 6 O, and to O of the species", "atoms_like_it_with_itself": 1, "bond_lengths_ang": {"O": [2.03, 2.05, 2.09, 2.14, 2.16, 2.22], "species O": [2.38]}, "height_over_the_clean_face's_outermost_heavy_atom_ang": -1.1, "binding_energy_eV": {"r²SCAN": 21.51, "HSE06": 21.53, "PBEsol": 21.12}, "shifts": [{"from": "the substrate's own line", "eV": {"r²SCAN": 0.12, "HSE06": 0.14, "PBEsol": 0.12}, "initial-state_part_in_r²SCAN_eV": 0.0, "final-state_part_in_r²SCAN_eV": 0.12}], "in_r²SCAN": {"bader_charge_without_and_with_the_hole_e": [2.64, 2.79], "correction_for_the_hole's_images_already_included_eV": 3.05}}], "agreement_of_the_functionals": {"shifts_whose_sign_they_agree_on": 5, "shifts_whose_sign_they_disagree_on": 0, "their_mean_span": "0.23 eV, or 14% of the shifts' mean size"}, "clean_face's_top_atoms'_binding_energies_in_r²SCAN_eV": ["O bonded to H and 2 Hf, 0.0 Å deep: 536.45", "Hf bonded to 6 O, 1.2 Å deep: 21.38", "Hf bonded to 7 O, 1.5 Å deep: 21.54", "O bonded to 2 Hf, 0.3 Å deep: 534.67", "O bonded to 3 Hf, 1.7 Å deep: 535.20", "O bonded to 4 Hf, 2.8 Å deep: 535.68", "O bonded to H and 2 Hf, 0.7 Å deep: 536.60"], "structure": {"about": "In Å, with z along the outward normal. The atoms with lines are numbered, and the rest of the species and the slab's nearest atoms follow.", "cell_ang": [[10.179, 0.0, 0.0], [0.0, 10.368, 0.0], [0.0, 0.0, 25.0]], "atoms": ["Ru1 0.00 0.00 0.00", "O2 1.31 -0.24 -1.09", "O3 0.69 -0.23 1.51", "Hf4 0.72 -0.83 -3.32", "O -1.22 -1.14 -0.11", "O -0.62 1.57 0.05", "H -0.22 2.67 -1.38", "O -0.81 0.17 -2.44", "O 1.96 0.69 -3.92", "O 0.17 -2.27 -4.73", "O -0.10 -2.45 -2.20", "O 2.56 -1.88 -2.93", "O -0.33 0.23 -4.97", "H 3.13 -1.31 -2.39", "H -1.94 -1.19 -2.51", "O -0.04 2.72 -2.33", "H 0.45 -3.12 -1.77", "O -2.55 -1.86 -2.90", "Hf -1.37 1.70 -3.68", "Hf -1.35 -3.50 -3.66", "Hf 1.26 1.33 -5.91", "O 4.46 0.23 -2.47", "Hf -0.96 -1.30 -6.35"]}, "run_times": ["the ground state of a slab in VASP, in PBEsol and then r²SCAN and then HSE06, with its answer to a field (125 atoms): 2,850 s on 16 vCPUs (AMD EPYC).", "a core hole of a slab in VASP, in PBEsol and then r²SCAN and then HSE06, 4 runs (125 atoms): 1,468 to 3,045 s each on 16 vCPUs (AMD EPYC, Intel Xeon).", "a core hole of a slab in VASP, in r²SCAN and then HSE06, 2 runs (125 atoms): 1,553 to 2,217 s each on 16 vCPUs (AMD EPYC, Intel Xeon)."]}